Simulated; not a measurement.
{"formula": "PbRe2O8", "space_group": "P31m", "property": "band gap", "method": {"name": "HSE06, without phonons or spin–orbit coupling, but for the values that name the coupling", "program": "dft"}, "notes": ["The change that spin–orbit coupling makes to the gap is from HSE06 made self-consistent with it.", "HSE06's band edges weren't searched for again with the coupling, so its gap with that may really be narrower."], "caution": "The crystal's structure or ground state is in some doubt; see the notes after the results.", "values": {"band_gap_eV": 5.05, "gap_type": "direct", "valence_top_at": "L", "conduction_bottom_at": "L", "least_direct_gap_eV": 5.05, "band_gap_with_spin_orbit_eV": 4.76, "least_direct_gap_with_spin_orbit_eV": 4.76}, "structure": {"cell": {"a": 11.362, "c": 4.65}, "sites": [["Pb", "1a", 0, 0, 0], ["Pb", "2b", "1/3", "2/3", 0.4539], ["Re", "3c", 0.2882, 0, 0.4886], ["Re", "3c", 0.6206, 0, 0.9864], ["O", "3c", 0.1426, 0, 0.6037], ["O", "3c", 0.2864, 0, 0.1209], ["O", "3c", 0.6154, 0, 0.6188], ["O", "3c", 0.7669, 0, 0.0894], ["O", "6d", 0.1446, 0.4335, 0.6031], ["O", "6d", 0.1473, 0.6235, 0.1018]], "relaxed_in": "r²SCAN", "starting_structure": "a calculated one from the Materials Project"}, "ground_state": {"method": "r²SCAN", "program": "dft", "energy_above_hull_meV_per_atom": 0, "band_gap_eV": 4.14, "band_gap_with_spin_orbit_eV": 3.89, "magnetic_order": "none"}, "notes_on_the_results": {"notes": ["The remaining notes are on the crystal's structure and ground state.", "The ground state's band edges weren't searched for again with spin–orbit coupling, so its gap with that may be too wide."], "on_the_method": {"known_error": "In our tests on 35 oxides of early transition metals to which it gave over 4 eV, HSE06's gap was always wider than the measured one, mostly an edge of absorption, by 1.0 eV on average."}}, "run_times": {"this_property": ["HSE06 single point (33 atoms, 16 k-points): 32 s on 16 vCPUs (AMD EPYC).", "HSE06 single point with band energies (33 atoms, 16 k-points, bands at 1 k-point): 41 s on 16 vCPUs (AMD EPYC).", "HSE06+SOC single point with band energies (33 atoms, 16 k-points, bands at 1 k-point): 4.1 min on 32 vCPUs (AMD EPYC).", "Together these used 2.5 vCPU-hours."]}}